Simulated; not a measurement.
{"material": "Sb(0001) on TiO₂-ended BaTiO₃(001) (cubic perovskite structure)", "family": "metal films on oxides and halides", "design": {"metal": "Sb(0001)", "substrate": "BaTiO3(001):TiO2"}, "interface": "Sb(0001) on TiO₂-ended BaTiO₃(001) (cubic perovskite structure)", "metal_structure": "α-arsenic", "model": "A clean film on a clean face, at 0 K. It is strained to a common cell with at least six of its atoms to a layer, and never to a smaller one or a multiple of that, even where the two lattices match, so it usually meets the face at many different sites. The work of adhesion is the work to part them, or twice the metal's surface energy if that is less. The contact angle follows from it by the Young–Dupré equation.", "method": "r²SCAN+rVV10 with PAW at 450 eV, in the DFT code. The learned potential PET-MAD searched for the face's reconstruction and the film's placing, and DFT relaxed the lowest that it found, with the ceramic's lower half held and the film's outer layers rigid. There is no dipole correction. Each material's crystal and surface energy, and an insulator's band edges, were calculated once beforehand, and aren't among this design's timed runs.", "check_against_measurements": {"summary": "The work of adhesion was compared with published wetting, mostly read at second hand (Harding 1970, Ogino 1973, Li 1992, Gladkikh 2015, and others). Nearly all is of liquid drops, whose works were divided by 0.78, the median ratio of the liquids' measured tensions to the calculated surface energies. On 46 pairs, changes were 0.73 J/m² off, against 0.84 for predicting none, but changes of substrate alone were no better than predicting none, and Fe, Co and Ni on silica came out about 1 J/m² too low. So the least change is supported only for a change of metal. A single contact angle, fitted to all pairs, does better, at 0.60. Pairs that reacted in the laboratory were left out, though some are allowed here, such as Ti on MgO. The angle was not scored, and the height and the barrier are unchecked. Three pairs that were found later, on Y₂O₃ and BaTiO₃, were missed by 0.4 to 0.6 J/m², and leave those figures nearly as they are. Only 16 of the listed crystals were compared, so the rest are unchecked, as are films of Sb, Bi and compounds.", "properties": {"work of adhesion": {"bar": "missed, with an error in a change of 0.73 J/m² where at most 0.45 was allowed, and 73% of signs right where 80% were needed", "least_change_taken_as_resolved": "0.8 J/m²"}}, "failed": {"a work of adhesion's change between two substrates": "an error in a change of 0.68 J/m², against a bar of 0.45 and 0.60 for predicting no change"}}, "known_limit": "The work to part is the strained film's, while the metal's surface energy is the unstrained one. The contact angle, the cap on the work of adhesion and any interface energy therefore mix the two, and may be biased where the strain changes the film's area by over 5%, as it does in this cell. The size of that bias wasn't calculated.", "warnings": ["To fit the cell, the film is strained by over 7% in one direction, far more than a thick film would hold. The work to part is that strained film's, while the metal's surface energy, which sets the contact angle and caps the work of adhesion, is the unstrained one.", "A barrier below about 1 eV may be no barrier at all, since r²SCAN's Fermi level stops near its own conduction edge, which lies up to 0.8 eV below HSE06's.", "There is no Hubbard U, and no spin unless the metal is a magnet, so electrons that pass to the oxide's cations are poorly described."], "work_of_adhesion_J_per_m2": 0.53, "work_to_part_J_per_m2": 0.53, "work_to_part_before_sides_relax_J_per_m2": 0.76, "work_to_part_by_PET_MAD_J_per_m2": 0.24, "given_back_as_sides_relax_J_per_m2": {"film": 0.06, "ceramic": 0.17}, "contact_angle_degrees": 40, "metal_surface_energy_J_per_m2": 0.3, "ceramic_surface_energy_mean_of_both_faces_J_per_m2": 1.28, "first_layer_above_highest_ceramic_atom_angstrom": 2.28, "first_layer_to_nearest_ceramic_atom": {"Sb–Ba": {"least_angstrom": 4.82, "mean_angstrom": 5.22, "film_atoms": 8, "film_atoms_near_the_least": 2, "near_means_within_angstrom": 0.35}, "Sb–O": {"least_angstrom": 2.0, "mean_angstrom": 3.04, "film_atoms": 8, "film_atoms_near_the_least": 1, "near_means_within_angstrom": 0.35}, "Sb–Ti": {"least_angstrom": 2.96, "mean_angstrom": 3.13, "film_atoms": 8, "film_atoms_near_the_least": 7, "near_means_within_angstrom": 0.35}}, "in_the_top_angstrom_of_a_cell_of_the_bare_face": "2 O and 1 Ti", "area_angstrom2": 142.7, "film_principal_strains": [0.0853, 0.0135], "angle_as_laid_between_film_shortest_in_plane_bond_and_face_shortest_repeat_degrees": 0.0, "k_mesh": [3, 2, 1], "electron_barrier_with_HSE06_edges_eV": 0.56, "ceramic_HSE06_gap_on_its_mesh_eV": 3.25, "barrier_range_over_the_middle_atoms_eV": 0.51, "barrier_definition": "The bulk's HSE06 conduction edge, lined up on the electrostatic potential at the slab's middle atoms, less the slab's r²SCAN+rVV10 Fermi level. The range is the span of those atoms' line-ups. That span is between single sites of a thin, relaxed slab, and isn't the mean's error. In 173 test designs the innermost atoms alone moved the mean by at most about 0.25 eV.", "bulk_HSE06_and_r2SCAN_edges_seconds_on_16_CPUs": 14, "crystals": ["Sb is indexed in R-3m, with a = 4.328 Å, c = 11.344 Å, as DFT relaxed it. It started from the Crystallography Open Database's entry 9009655, which PET-MAD relaxed first."], "structure_relaxed_by_PET_MAD": {"cell_angstrom": [[3.982, 7.965, 0.0], [-15.93, 3.982, 0.0], [0.0, 0.0, 32.86]], "elements": ["Ba", "Ba", "Ba", "Ba", "Ba", "Ba", "Ba", "Ba", "Ba", "O", "O", "O", "O", "O", "O", "O", "O", "O", "Ti", "Ti", "Ti", "Ti", "Ti", "Ti", "Ti", "Ti", "Ti", "O", "O", "O", "O", "O", "O", "O", "O", "O", "O", "O", "O", "O", "O", "O", "O", "O", "O", "Ba", "Ba", "Ba", "Ba", "Ba", "Ba", "Ba", "Ba", "Ba", "O", "O", "O", "O", "O", "O", "O", "O", "O", "Ti", "Ti", "Ti", "Ti", "Ti", "Ti", "Ti", "Ti", "Ti", "O", "O", "O", "O", "O", "O", "O", "O", "O", "O", "O", "O", "O", "O", "O", "O", "O", "O", "Ba", "Ba", "Ba", "Ba", "Ba", "Ba", "Ba", "Ba", "Ba", "O", "O", "O", "O", "O", "O", "O", "O", "O", "Ti", "Ti", "Ti", "Ti", "Ti", "Ti", "Ti", "Ti", "Ti", "O", "O", "O", "O", "O", "O", "O", "O", "O", "O", "O", "O", "O", "O", "O", "O", "O", "O", "Sb", "Sb", "Sb", "Sb", "Sb", "Sb", "Sb", "Sb", "Sb", "Sb", "Sb", "Sb", "Sb", "Sb", "Sb", "Sb", "Sb", "Sb", "Sb", "Sb", "Sb", "Sb", "Sb", "Sb", "Sb", "Sb", "Sb", "Sb", "Sb", "Sb", "Sb", "Sb", "Sb", "Sb", "Sb", "Sb", "Sb", "Sb", "Sb", "Sb", "Sb", "Sb", "Sb", "Sb", "Sb", "Sb", "Sb", "Sb"], "positions_angstrom": [[-11.941, 3.989, 5.522], [-11.941, 7.972, 5.522], [-7.959, 3.989, 5.522], [-7.959, 7.972, 5.522], [-3.976, 3.989, 5.522], [-3.976, 7.972, 5.522], [-15.923, 3.989, 5.522], [0.006, 3.989, 5.522], [0.006, 7.972, 5.522], [-9.96, 5.97, 5.5], [-9.96, 9.952, 5.5], [-5.978, 5.97, 5.5], [-5.978, 9.952, 5.5], [-1.995, 5.97, 5.5], [-5.978, 1.987, 5.5], [-13.942, 5.97, 5.5], [1.987, 5.97, 5.5], [-1.995, 1.987, 5.5], [-9.943, 5.988, 7.386], [-9.943, 9.97, 7.386], [-5.96, 5.988, 7.386], [-5.96, 9.97, 7.386], [-1.978, 5.988, 7.386], [-5.96, 2.006, 7.386], [-13.925, 5.988, 7.386], [2.004, 5.988, 7.386], [-1.978, 2.006, 7.386], [-11.955, 5.969, 7.413], [-11.955, 9.952, 7.413], [-7.972, 5.969, 7.413], [-7.972, 9.952, 7.413], [-3.99, 5.969, 7.413], [-3.99, 9.952, 7.413], [-0.008, 1.987, 7.413], [-0.008, 5.969, 7.413], [-3.99, 1.987, 7.413], [-9.96, 3.974, 7.413], [-9.96, 7.957, 7.413], [-5.978, 3.974, 7.413], [-5.978, 7.957, 7.413], [-1.995, 3.974, 7.413], [-1.995, 7.957, 7.413], [-13.942, 3.974, 7.413], [1.987, 3.974, 7.413], [1.987, 7.957, 7.413], [-11.947, 3.982, 9.457], [-11.947, 7.965, 9.457], [-7.965, 3.982, 9.457], [-7.965, 7.965, 9.457], [-3.982, 3.982, 9.457], [-3.982, 7.965, 9.457], [0.0, 0.0, 9.457], [-0.0, 3.982, 9.457], [-0.0, 7.965, 9.457], [-9.956, 5.974, 9.457], [-9.956, 9.956, 9.457], [-5.974, 5.974, 9.457], [-5.974, 9.956, 9.457], [-1.991, 5.974, 9.457], [-5.974, 1.991, 9.457], [-13.938, 5.974, 9.457], [1.991, 5.974, 9.457], [-1.991, 1.991, 9.457], [-9.896, 5.9, 11.407], [-9.89, 9.881, 11.4], [-5.91, 5.902, 11.414], [-5.912, 9.881, 11.408], [-1.926, 5.909, 11.428], [-5.908, 1.929, 11.398], [-13.875, 5.903, 11.407], [2.055, 5.903, 11.408], [-1.944, 1.924, 11.395], [-12.001, 6.001, 11.442], [-11.998, 9.986, 11.448], [-8.016, 6.001, 11.45], [-8.016, 9.981, 11.444], [-4.034, 5.997, 11.466], [-8.007, 2.022, 11.468], [-0.071, 2.024, 11.466], [-0.048, 6.015, 11.462], [-4.03, 2.033, 11.443], [-9.982, 4.036, 11.447], [-9.985, 8.018, 11.449], [-6.0, 4.036, 11.456], [-5.996, 8.017, 11.453], [-2.018, 4.044, 11.47], [-2.016, 8.036, 11.46], [-13.968, 4.038, 11.444], [1.961, 4.04, 11.447], [1.958, 8.03, 11.459], [-11.944, 3.967, 13.492], [-11.934, 7.925, 13.496], [-7.966, 3.985, 13.492], [-7.971, 7.918, 13.509], [-3.953, 3.992, 13.541], [-3.988, 7.932, 13.518], [-11.927, 11.926, 13.484], [0.025, 3.968, 13.501], [0.002, 7.952, 13.53], [-9.989, 5.991, 13.464], [-9.967, 9.98, 13.465], [-6.002, 5.99, 13.484], [-6.004, 9.981, 13.453], [-2.007, 6.038, 13.472], [-5.905, 2.044, 13.514], [-13.965, 5.998, 13.45], [1.984, 6.002, 13.468], [-2.091, 2.022, 13.518], [-9.882, 5.863, 15.368], [-10.003, 9.865, 15.34], [-5.877, 5.887, 15.387], [-6.108, 9.877, 15.328], [-1.862, 5.904, 15.388], [-6.179, 1.964, 15.362], [-13.856, 5.873, 15.343], [2.056, 5.886, 15.351], [-1.86, 1.884, 15.364], [-12.044, 6.033, 15.448], [-11.941, 10.002, 15.434], [-8.071, 6.013, 15.474], [-7.955, 10.012, 15.426], [-4.074, 6.041, 15.482], [-7.961, 2.048, 15.389], [-0.056, 2.064, 15.438], [-0.019, 6.048, 15.462], [-3.79, 2.094, 16.138], [-9.989, 4.055, 15.479], [-9.981, 8.081, 15.478], [-5.97, 4.045, 15.516], [-6.008, 8.079, 15.478], [-1.984, 4.124, 15.463], [-1.968, 8.139, 15.528], [-13.965, 4.073, 15.47], [1.969, 4.101, 15.476], [2.01, 8.044, 15.472], [-4.046, 2.088, 18.119], [-2.057, 6.082, 18.402], [-6.556, 6.205, 18.406], [-10.915, 6.105, 18.43], [-15.254, 6.015, 18.361], [-4.752, 10.135, 18.435], [-9.128, 10.099, 18.453], [-13.488, 10.024, 18.437], [-6.596, 3.651, 19.76], [-4.35, 7.493, 19.805], [-8.818, 7.508, 19.844], [-13.211, 7.43, 19.845], [-1.743, 3.378, 19.561], [-10.922, 3.518, 19.851], [-11.334, 11.425, 19.854], [0.184, 7.384, 19.68], [-1.58, 0.842, 22.068], [0.411, 4.824, 22.068], [-4.069, 4.824, 22.068], [-8.549, 4.824, 22.068], [-13.029, 4.824, 22.068], [-2.078, 8.807, 22.068], [-6.558, 8.807, 22.068], [-11.038, 8.807, 22.068], [-3.903, 2.169, 23.578], [-1.912, 6.152, 23.578], [-6.392, 6.152, 23.578], [-10.872, 6.152, 23.578], [-15.352, 6.152, 23.578], [-4.401, 10.134, 23.578], [-8.881, 10.134, 23.578], [-13.361, 10.134, 23.578], [-6.226, 3.497, 25.849], [-4.235, 7.479, 25.849], [-8.715, 7.479, 25.849], [-13.195, 7.479, 25.849], [-1.746, 3.497, 25.849], [-10.706, 3.497, 25.849], [-11.204, 11.462, 25.849], [0.246, 7.479, 25.849], [-1.58, 0.842, 27.36], [0.411, 4.824, 27.36], [-4.069, 4.824, 27.36], [-8.549, 4.824, 27.36], [-13.029, 4.824, 27.36], [-2.078, 8.807, 27.36], [-6.558, 8.807, 27.36], [-11.038, 8.807, 27.36]]}, "structure_relaxed_by_DFT": {"cell_angstrom": [[3.982, 7.965, 0.0], [-15.93, 3.982, 0.0], [0.0, 0.0, 32.86]], "elements": ["Ba", "Ba", "Ba", "Ba", "Ba", "Ba", "Ba", "Ba", "Ba", "O", "O", "O", "O", "O", "O", "O", "O", "O", "Ti", "Ti", "Ti", "Ti", "Ti", "Ti", "Ti", "Ti", "Ti", "O", "O", "O", "O", "O", "O", "O", "O", "O", "O", "O", "O", "O", "O", "O", "O", "O", "O", "Ba", "Ba", "Ba", "Ba", "Ba", "Ba", "Ba", "Ba", "Ba", "O", "O", "O", "O", "O", "O", "O", "O", "O", "Ti", "Ti", "Ti", "Ti", "Ti", "Ti", "Ti", "Ti", "Ti", "O", "O", "O", "O", "O", "O", "O", "O", "O", "O", "O", "O", "O", "O", "O", "O", "O", "O", "Ba", "Ba", "Ba", "Ba", "Ba", "Ba", "Ba", "Ba", "Ba", "O", "O", "O", "O", "O", "O", "O", "O", "O", "Ti", "Ti", "Ti", "Ti", "Ti", "Ti", "Ti", "Ti", "Ti", "O", "O", "O", "O", "O", "O", "O", "O", "O", "O", "O", "O", "O", "O", "O", "O", "O", "O", "Sb", "Sb", "Sb", "Sb", "Sb", "Sb", "Sb", "Sb", "Sb", "Sb", "Sb", "Sb", "Sb", "Sb", "Sb", "Sb", "Sb", "Sb", "Sb", "Sb", "Sb", "Sb", "Sb", "Sb", "Sb", "Sb", "Sb", "Sb", "Sb", "Sb", "Sb", "Sb", "Sb", "Sb", "Sb", "Sb", "Sb", "Sb", "Sb", "Sb", "Sb", "Sb", "Sb", "Sb", "Sb", "Sb", "Sb", "Sb"], "positions_angstrom": [[-11.941, 3.989, 5.522], [-11.941, 7.972, 5.522], [-7.959, 3.989, 5.522], [-7.959, 7.972, 5.522], [-3.976, 3.989, 5.522], [-3.976, 7.972, 5.522], [-15.923, 3.989, 5.522], [0.006, 3.989, 5.522], [0.006, 7.972, 5.522], [-9.96, 5.97, 5.5], [-9.96, 9.952, 5.5], [-5.978, 5.97, 5.5], [-5.978, 9.952, 5.5], [-1.995, 5.97, 5.5], [-5.978, 1.987, 5.5], [-13.942, 5.97, 5.5], [1.987, 5.97, 5.5], [-1.995, 1.987, 5.5], [-9.943, 5.988, 7.386], [-9.943, 9.97, 7.386], [-5.96, 5.988, 7.386], [-5.96, 9.97, 7.386], [-1.978, 5.988, 7.386], [-5.96, 2.006, 7.386], [-13.925, 5.988, 7.386], [2.004, 5.988, 7.386], [-1.978, 2.006, 7.386], [-11.955, 5.969, 7.413], [-11.955, 9.952, 7.413], [-7.972, 5.969, 7.413], [-7.972, 9.952, 7.413], [-3.99, 5.969, 7.413], [-3.99, 9.952, 7.413], [-0.008, 1.987, 7.413], [-0.008, 5.969, 7.413], [-3.99, 1.987, 7.413], [-9.96, 3.974, 7.413], [-9.96, 7.957, 7.413], [-5.978, 3.974, 7.413], [-5.978, 7.957, 7.413], [-1.995, 3.974, 7.413], [-1.995, 7.957, 7.413], [-13.942, 3.974, 7.413], [1.987, 3.974, 7.413], [1.987, 7.957, 7.413], [-11.947, 3.982, 9.457], [-11.947, 7.965, 9.457], [-7.965, 3.982, 9.457], [-7.965, 7.965, 9.457], [-3.982, 3.982, 9.457], [-3.982, 7.965, 9.457], [0.0, 0.0, 9.457], [0.0, 3.982, 9.457], [0.0, 7.965, 9.457], [-9.956, 5.974, 9.457], [-9.956, 9.956, 9.457], [-5.974, 5.974, 9.457], [-5.974, 9.956, 9.457], [-1.991, 5.974, 9.457], [-5.974, 1.991, 9.457], [-13.938, 5.974, 9.457], [1.991, 5.974, 9.457], [-1.991, 1.991, 9.457], [-9.893, 5.903, 11.413], [-9.886, 9.884, 11.404], [-5.91, 5.909, 11.418], [-5.908, 9.887, 11.416], [-1.928, 5.916, 11.42], [-5.908, 1.935, 11.394], [-13.871, 5.902, 11.41], [2.056, 5.908, 11.403], [-1.942, 1.928, 11.388], [-11.997, 5.993, 11.43], [-11.996, 9.98, 11.436], [-8.01, 5.996, 11.44], [-8.009, 9.974, 11.436], [-4.026, 5.993, 11.451], [-7.997, 2.017, 11.455], [-0.067, 2.017, 11.448], [-0.045, 6.01, 11.446], [-4.026, 2.026, 11.426], [-9.978, 4.025, 11.436], [-9.983, 8.008, 11.437], [-5.995, 4.028, 11.444], [-5.992, 8.008, 11.443], [-2.015, 4.036, 11.452], [-2.014, 8.025, 11.445], [-13.965, 4.024, 11.432], [1.963, 4.031, 11.434], [1.96, 8.019, 11.442], [-11.94, 3.959, 13.496], [-11.94, 7.923, 13.485], [-7.959, 3.986, 13.496], [-7.971, 7.923, 13.511], [-3.952, 3.992, 13.53], [-3.983, 7.939, 13.513], [-11.928, 11.917, 13.475], [0.022, 3.969, 13.472], [0.007, 7.957, 13.518], [-9.992, 5.987, 13.443], [-9.962, 9.972, 13.447], [-5.992, 5.989, 13.463], [-5.982, 9.978, 13.437], [-1.999, 6.029, 13.454], [-5.89, 2.035, 13.484], [-13.97, 5.991, 13.422], [1.983, 6.001, 13.447], [-2.09, 2.02, 13.476], [-9.874, 5.863, 15.358], [-10.042, 9.855, 15.338], [-5.852, 5.891, 15.377], [-6.101, 9.87, 15.33], [-1.861, 5.897, 15.373], [-6.136, 1.955, 15.328], [-13.861, 5.864, 15.325], [2.015, 5.873, 15.34], [-1.855, 1.896, 15.315], [-12.056, 6.019, 15.388], [-11.928, 9.99, 15.4], [-8.072, 6.006, 15.423], [-7.922, 9.988, 15.39], [-4.043, 6.023, 15.443], [-7.917, 2.04, 15.346], [-0.054, 2.055, 15.342], [0.006, 6.032, 15.431], [-3.842, 2.089, 15.965], [-9.979, 4.049, 15.449], [-9.983, 8.06, 15.448], [-5.955, 4.047, 15.477], [-5.98, 8.055, 15.439], [-1.969, 4.104, 15.432], [-1.95, 8.113, 15.476], [-13.963, 4.059, 15.434], [1.971, 4.085, 15.435], [2.009, 8.056, 15.43], [-4.081, 2.077, 17.955], [-2.063, 6.087, 18.315], [-6.613, 6.265, 18.288], [-10.957, 6.172, 18.284], [-15.262, 6.037, 18.22], [-4.814, 10.163, 18.282], [-9.155, 10.151, 18.291], [-13.488, 10.031, 18.311], [-6.693, 3.703, 19.601], [-4.394, 7.529, 19.717], [-8.88, 7.589, 19.736], [-13.24, 7.454, 19.749], [-1.761, 3.356, 19.406], [-10.982, 3.58, 19.713], [-11.359, 11.445, 19.743], [0.193, 7.408, 19.54], [-1.586, 0.838, 21.86], [0.405, 4.821, 21.86], [-4.075, 4.821, 21.86], [-8.555, 4.821, 21.86], [-13.035, 4.821, 21.86], [-2.084, 8.803, 21.86], [-6.564, 8.803, 21.86], [-11.044, 8.803, 21.86], [-3.909, 2.166, 23.37], [-1.918, 6.148, 23.37], [-6.398, 6.148, 23.37], [-10.878, 6.148, 23.37], [-15.358, 6.148, 23.37], [-4.407, 10.13, 23.37], [-8.887, 10.13, 23.37], [-13.367, 10.13, 23.37], [-6.232, 3.493, 25.641], [-4.241, 7.476, 25.641], [-8.721, 7.476, 25.641], [-13.201, 7.476, 25.641], [-1.752, 3.493, 25.641], [-10.712, 3.493, 25.641], [-11.21, 11.458, 25.641], [0.239, 7.476, 25.641], [-1.586, 0.838, 27.151], [0.405, 4.821, 27.151], [-4.075, 4.821, 27.151], [-8.555, 4.821, 27.151], [-13.035, 4.821, 27.151], [-2.084, 8.803, 27.151], [-6.564, 8.803, 27.151], [-11.044, 8.803, 27.151]]}, "notes_on_the_results": {"warnings": ["The ceramic's top, from which the height is taken, is at its highest O, and 0.53 Å above the bare face's. Of the atoms in its outer 1 Å, 1 of 18 O has risen by 0.53 Å. The rest have kept their heights within 0.1 Å."]}, "run_times": ["search of a film's placings with PET-MAD (183 atoms): 321 s on 16 vCPUs (AMD EPYC).", "r²SCAN+rVV10 relaxation of a slab, 5 runs (48 to 183 atoms): 74 to 743 s each on 16 vCPUs (AMD EPYC).", "r²SCAN+rVV10 levels of a slab (183 atoms): 161 s on 16 vCPUs (AMD EPYC)."]}